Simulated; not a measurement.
{"formula": "Fr2Np(AsO4)2", "space_group": "I4_1/amd", "property": "magnetic ground state among collinear orders", "method": {"name": "r²SCAN+U (U = 1 eV on Np)", "program": "dft", "known_error": "Our tests don't give its error for the magnetic order of a compound of Np or Pu, and it can choose the wrong order, or give one to a crystal that really has none."}, "notes": ["The moments are spins alone, and a site's is that within a sphere whose radius is about 0.4 of its atom's shortest bond.", "The values with spin–orbit coupling rest on a further run, with no atom moved and the spins started along c. All the others leave it out. A small change in an actinide's spin doesn't show that the coupling matters little.", "Nearly all the compounds of Fr from which the hull is built are copies of like elements' compounds, so a missing competing phase is likelier than usual.", "The moments on neptunium are the spins alone, without the orbital moment, which opposes the spin and is usually as large or larger. The real moments on neptunium, and their order, may be quite different, or they may vanish."], "caution": "Some of these results are doubtful; see the notes after them.", "structure": {"origin_choice": 2, "cell": {"a": 7.372, "c": 18.278}, "sites": [["Fr", "8c", 0, 0, 0], ["Np", "4b", 0, 0.25, 0.375], ["As", "8e", 0, 0.25, 0.2015], ["O", "16h", 0, 0.0646, 0.6028], ["O", "16h", 0, 0.0754, 0.2616]], "relaxed_in": "r²SCAN+U (U = 1 eV on Np)", "starting_structure": "a guess, made by putting other elements into another crystal's structure, with its cell estimated from like compounds, by learned potentials and a fit to DFT's volumes"}, "values": {"magnetic_order": "ferromagnetic", "kind_of_order_is_decided_in_this_method": false, "net_moment_μB_per_formula_unit": 3.0, "magnetisation_T": 0.14, "site_moments_μB": {"Np": 2.7}, "with_spin_orbit": {"sizes_of_spin_moments_μB": {"Np": 2.57}, "net_spin_moment_μB_per_formula_unit": 2.87}, "without_it_on_the_same_k_points": {"sizes_of_spin_moments_μB": {"Np": 2.7}, "net_spin_moment_μB_per_formula_unit": 3.0}, "list_of_orders": [{"order": "parallel spins", "energy_meV_per_magnetic_atom": 0}, {"order": "spins opposed in half of the Np–Np pairs at 5.87 Å and none at 7.37 Å", "energy_meV_per_magnetic_atom": 0.2}, {"order": "spins opposed in 1/4 of the Np–Np pairs at 5.87 Å and half at 7.37 Å", "energy_meV_per_magnetic_atom": 0.4}, {"order": "spins opposed in all of the Np–Np pairs at 5.87 Å and none at 7.37 Å", "energy_meV_per_magnetic_atom": 0.4}]}, "ground_state": {"method": "r²SCAN+U", "program": "dft", "energy_above_hull_meV_per_atom": 0}, "notes_on_the_results": {"notes": ["By their coarse meshes of k-points, the list's energies can be several meV off.", "The lowest orders that were compared lie within 1 meV per magnetic atom of each other, so in this method the crystal would order only below about 10 K, if at all, unless other pairs of spins couple more strongly.", "The magnetic order is undecided, since the lowest states are too close to rank with confidence. One of them has opposed spins and no net moment, and the values are for another.", "This is the lowest state found from seven collinear starts. The list's distances and energies, per Np, are from rougher runs with fewer k-points, on the structure relaxed from parallel spins. With the full k-points, and relaxed only where that promised a gain, the best other state lies 0.2 meV per Np higher. In the rougher runs, an opposed order at +0.8 meV per Np has a gap in r²SCAN+U that is 0.16 eV wider than parallel spins'. The list leaves out further states, from +0.6 up.", "An order of the f orbitals strains the crystal by up to 0.3%, which is averaged out in the structure that is given.", "The electrons with a U may settle in several states, and this is the lowest that a search found in this cell. The orbitals with a U have less symmetry than the starting structure, and the atoms were free to follow. A run that starts from free atoms' orbitals, with high parallel spins, ends instead in another insulating state. Before DFT's relaxation, which may have begun from a structure that a learned potential had relaxed, that lies 30 meV per atom above the lowest state that a search of the orbitals finds."]}}